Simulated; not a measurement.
{"material": "amorphous SiO₂/largely crystalline HfO₂ with an oxide layer of 50% Ce and 50% Cs, at 3.6×10¹⁴ cations/cm²", "family": "thinner and thicker dipole layers between amorphous silica and largely crystalline hafnia", "design": {"dopant": "Ce", "codopant": "Cs", "share": 50, "cations": 4}, "added_cations_1e14_per_cm2": {"Ce": 1.81, "Cs": 1.81}, "method": "Learned potentials made this structure. NEP89 quenched the two films, and PET-MAD relaxed them, and then, with every mass set to 25 u, melted the middle of the stack at 5000 K, held it at 3200 K for 4.5 ps, cooled it to 1400 K in 9 ps and then to 100 K, and relaxed it. r²SCAN at 500 eV (PAW, Γ point, dipole correction) then relaxed it for up to 12 steps, towards 0.12 eV/Å. Atoms tagged 0 stayed where the potentials put them, and those tagged 2 moved as one body. The undoped stacks' and crystalline oxides' values were calculated beforehand in the DFT code, with the same PAW files. A threshold shift is the vacuum step of a blank, which is the same stack with a layer of HfO₂, less this stack's. The blank's layer has as many cations as this one. What HSE06 adds to the blank is taken from a blank with eight. No cell was tested for whether bonds still join the silica to the hafnia.", "check_against_measurements": "At this dose the method failed its check. With La, Al and Y, mean shifts from the blank were 0.165 V off, where predicting no shift gives 0.166, though the three came out in the measured order. From the stack with no layer, which wasn't the check's zero, they were 0.05 V off. The measured values were interpolated or scaled from other doses, and the other elements and quantities are unchecked at this one. No measured shift was compared for Ce. No measured shift was compared for Cs.", "limits": "There is no silicon channel, gate metal or fixed charge, and the layer was put at the interface by hand. The potentials have no explicit long-range electrostatics. PET-MAD's energies favour large dipoles more than r²SCAN's do, so it probably exaggerates differences between layers. The slab's free faces can set its gap. The melt's height is fixed by an assumed volume for each oxide, which the added thickness mostly repeats.", "note": "This is one small glass. Its step scatters from glass to glass by 0.6 to 1.2 V, depending on the layer, so only the mean of many is a prediction. A state's shares are as the DFT code divides it among the atoms, and another division would give other shares.", "zero_of_the_shifts": "The blank only adds HfO₂ to HfO₂, which should shift nothing, yet its vacuum step lies 0.21 ± 0.05 V from that of the stack with no layer, for an unknown cause. So the zero of these shifts is unsure by about that much, and those from the blank were mostly more negative than the measured ones.", "threshold_shift_of_all_cells_V": {"mean": -0.886, "standard_error": 0.075, "cells": 119, "mean_from_the_stack_with_no_layer": -0.658}, "r2SCAN": {"vacuum_step_hafnia_less_silica_eV": -0.525, "slab_gap_eV": 2.238, "highest_filled_state_shares": {"Si": 0.0, "O": 0.94, "Hf": 0.05, "Cs": 0.0, "Ce": 0.01}, "lowest_empty_state_shares": {"Si": 0.0, "O": 0.04, "Hf": 0.0, "Cs": 0.0, "Ce": 0.95}, "threshold_shift_V": -1.187, "largest_force_left_eV_per_angstrom": 0.098, "dopants": {"Ce": {"effective_coordination_number": 3.59, "oxygen_bond_angstrom": 2.104, "share_of_its_oxygens_on_Si": 0.29, "share_of_its_oxygens_on_Hf": 0.57}, "Cs": {"effective_coordination_number": 7.29, "oxygen_bond_angstrom": 3.211, "share_of_its_oxygens_on_Si": 0.53, "share_of_its_oxygens_on_Hf": 0.47}}, "Si_O_Si_bridges": 45, "oxygens_on_one_Si": 6, "O_O_bonds": 0}, "structure_from_the_learned_potentials": {"cell_angstrom": [10.5, 10.5, 29.0], "elements": "Si O Si O O O O Si Si Si O Si Si O O O O O Si O O O Si Si O O Si O O Si Si O Si O O O O O Si O O Si O O O O O Si Si O O O O Si Si O O O O O O Si Si O O O O Si O Si O O O Hf Hf O Hf Hf O Hf Hf O O O O O O O O O Hf Hf Hf O O O O O O O Hf Hf Hf Hf O O O O Hf O O O Hf O O Hf O O O O O Hf O O O O O Hf O O O O Hf O Hf Hf Hf Hf O O O O O Hf O Cs Ce O O O Ce O Cs", "tags": "111110010000110110011101010101100001001110000101001011000001110010111011222111211211211111222111121211121212111112122212112122121112111112111221111111111", "positions_angstrom": [[6.386, 6.896, 9.853], [0.298, 9.616, 12.171], [1.885, 4.581, 10.833], [4.108, 1.489, 13.006], [7.265, 0.342, 10.088], [4.228, 0.771, 6.249], [3.615, 0.023, 8.604], [10.106, 6.305, 10.347], [8.544, 1.323, 6.365], [1.654, 8.799, 6.869], [7.317, 7.693, 6.346], [6.32, 3.353, 6.401], [7.625, 4.606, 11.22], [7.278, 3.38, 10.234], [10.498, 6.438, 8.79], [6.593, 5.867, 11.096], [0.539, 6.406, 15.597], [3.289, 8.769, 6.7], [4.272, 9.977, 7.219], [6.772, 8.344, 10.334], [1.978, 3.506, 12.0], [2.16, 10.129, 14.508], [1.027, 1.058, 6.08], [5.9, 3.003, 9.462], [3.034, 5.487, 8.266], [5.102, 2.015, 10.499], [7.544, 6.204, 6.989], [9.048, 5.138, 10.711], [8.376, 9.32, 8.229], [5.314, 1.294, 11.971], [7.181, 2.858, 13.757], [3.107, 3.1, 7.375], [0.102, 6.146, 7.21], [7.594, 2.522, 5.816], [7.888, 10.376, 5.949], [10.359, 4.199, 13.285], [9.104, 5.886, 6.682], [1.35, 9.315, 8.411], [0.831, 2.964, 13.026], [9.803, 0.248, 10.094], [0.926, 5.84, 11.14], [2.081, 4.222, 7.91], [1.308, 1.248, 7.686], [0.946, 4.78, 6.903], [2.177, 1.953, 5.302], [1.613, 2.556, 14.372], [8.712, 1.345, 8.009], [6.934, 9.682, 11.179], [7.343, 9.203, 6.949], [6.665, 4.953, 6.408], [6.736, 1.778, 12.625], [1.139, 9.95, 5.822], [5.549, 10.169, 11.844], [4.075, 5.566, 9.459], [8.544, 0.18, 9.133], [5.803, 9.532, 7.341], [6.145, 2.661, 7.879], [0.892, 7.412, 6.561], [7.179, 6.339, 8.568], [5.904, 2.999, 14.736], [1.517, 3.845, 9.41], [0.406, 0.45, 11.252], [2.012, 0.276, 8.797], [4.918, 3.121, 5.564], [3.345, 5.29, 10.863], [10.025, 1.533, 5.72], [1.765, 0.636, 10.358], [9.54, 8.576, 12.26], [5.12, 4.386, 9.287], [3.613, 2.255, 6.075], [4.816, 6.984, 9.477], [8.123, 9.434, 12.253], [2.013, 9.683, 21.849], [9.018, 8.012, 22.979], [0.279, 5.575, 21.371], [0.282, 6.363, 19.433], [9.022, 2.676, 20.748], [8.924, 2.444, 16.681], [9.028, 4.586, 21.876], [3.351, 5.005, 18.125], [5.525, 7.945, 19.204], [7.269, 6.767, 23.107], [3.727, 3.812, 19.98], [7.194, 1.109, 20.544], [5.517, 1.62, 22.553], [2.054, 1.578, 18.855], [0.262, 3.662, 20.337], [5.682, 6.908, 17.509], [4.005, 1.213, 16.47], [7.261, 8.898, 19.673], [3.76, 0.284, 22.386], [7.261, 0.284, 22.398], [5.516, 8.02, 22.973], [5.546, 9.803, 18.077], [2.049, 9.686, 17.745], [3.541, 7.698, 15.121], [4.439, 4.203, 16.772], [3.771, 9.206, 23.689], [8.478, 2.639, 14.667], [9.019, 1.616, 22.569], [0.298, 0.432, 18.485], [3.045, 1.271, 14.673], [3.747, 0.382, 18.516], [3.779, 5.578, 21.369], [7.314, 6.256, 19.434], [2.018, 1.62, 22.551], [8.995, 9.817, 18.151], [2.008, 7.113, 21.172], [7.314, 5.766, 17.353], [3.832, 1.182, 20.563], [9.031, 6.928, 17.57], [3.742, 9.043, 19.586], [1.968, 2.604, 20.664], [5.529, 4.592, 21.866], [8.988, 1.902, 18.768], [0.258, 0.282, 22.396], [5.51, 7.112, 21.167], [3.769, 6.765, 23.11], [7.476, 6.047, 15.345], [0.264, 9.202, 23.698], [2.192, 6.819, 17.602], [7.277, 0.292, 18.632], [7.258, 9.205, 23.698], [10.49, 1.264, 16.711], [2.028, 4.59, 21.868], [0.269, 6.761, 23.116], [7.262, 3.632, 20.368], [7.284, 5.576, 21.369], [5.412, 1.872, 18.713], [7.242, 1.192, 16.752], [3.816, 6.422, 19.509], [5.518, 9.685, 21.837], [5.638, 2.6, 16.731], [0.349, 8.995, 19.558], [0.325, 5.673, 17.468], [9.053, 7.996, 19.279], [5.525, 2.655, 20.713], [2.015, 8.015, 22.978], [1.618, 4.235, 17.9], [9.518, 4.414, 16.614], [0.232, 1.13, 20.555], [9.022, 7.109, 21.171], [9.012, 9.679, 21.852], [2.06, 7.991, 19.277], [9.559, 7.717, 10.871], [4.353, 5.301, 13.758], [1.88, 8.331, 15.645], [7.524, 4.222, 12.811], [9.596, 7.633, 13.535], [0.153, 1.709, 12.225], [9.304, 5.591, 14.461], [7.145, 3.784, 17.373], [6.4, 9.006, 15.134]]}, "structure_after_r2SCAN": {"cell_angstrom": [10.5, 10.5, 29.0], "elements": "Si O Si O O O O Si Si Si O Si Si O O O O O Si O O O Si Si O O Si O O Si Si O Si O O O O O Si O O Si O O O O O Si Si O O O O Si Si O O O O O O Si Si O O O O Si O Si O O O Hf Hf O Hf Hf O Hf Hf O O O O O O O O O Hf Hf Hf O O O O O O O Hf Hf Hf Hf O O O O Hf O O O Hf O O Hf O O O O O Hf O O O O O Hf O O O O Hf O Hf Hf Hf Hf O O O O O Hf O Cs Ce O O O Ce O Cs", "tags": "111110010000110110011101010101100001001110000101001011000001110010111011222111211211211111222111121211121212111112122212112122121112111112111221111111111", "positions_angstrom": [[6.377, 6.912, 9.841], [0.278, 9.6, 12.162], [1.879, 4.595, 10.833], [4.071, 1.53, 12.973], [7.244, 0.363, 10.054], [4.228, 0.771, 6.249], [3.615, 0.023, 8.604], [10.101, 6.316, 10.344], [8.544, 1.323, 6.365], [1.654, 8.799, 6.869], [7.317, 7.693, 6.346], [6.32, 3.353, 6.401], [7.62, 4.622, 11.209], [7.275, 3.396, 10.224], [10.498, 6.438, 8.79], [6.598, 5.892, 11.089], [0.543, 6.476, 15.537], [3.289, 8.769, 6.7], [4.272, 9.977, 7.219], [6.746, 8.369, 10.307], [1.955, 3.522, 11.998], [2.2, 10.206, 14.492], [1.027, 1.058, 6.08], [5.897, 3.015, 9.457], [3.034, 5.487, 8.266], [5.081, 2.039, 10.482], [7.544, 6.204, 6.989], [9.049, 5.144, 10.708], [8.376, 9.32, 8.229], [5.279, 1.314, 11.954], [7.146, 2.874, 13.734], [3.107, 3.1, 7.375], [0.102, 6.146, 7.21], [7.594, 2.522, 5.816], [7.888, 10.376, 5.949], [10.278, 4.182, 13.213], [9.104, 5.886, 6.682], [1.35, 9.315, 8.411], [0.799, 2.977, 13.013], [9.793, 0.25, 10.1], [0.929, 5.867, 11.133], [2.081, 4.222, 7.91], [1.308, 1.248, 7.686], [0.946, 4.78, 6.903], [2.177, 1.953, 5.302], [1.577, 2.613, 14.374], [8.712, 1.345, 8.009], [6.898, 9.71, 11.147], [7.343, 9.203, 6.949], [6.665, 4.953, 6.408], [6.706, 1.784, 12.609], [1.139, 9.95, 5.822], [5.512, 10.19, 11.809], [4.075, 5.57, 9.457], [8.544, 0.18, 9.133], [5.803, 9.532, 7.341], [6.145, 2.661, 7.879], [0.892, 7.412, 6.561], [7.179, 6.339, 8.568], [5.866, 3.026, 14.708], [1.514, 3.854, 9.409], [0.403, 0.441, 11.255], [2.012, 0.276, 8.797], [4.918, 3.121, 5.564], [3.347, 5.286, 10.858], [10.025, 1.533, 5.72], [1.76, 0.625, 10.358], [9.495, 8.59, 12.228], [5.128, 4.402, 9.27], [3.613, 2.255, 6.075], [4.808, 6.99, 9.467], [8.095, 9.469, 12.211], [1.991, 9.754, 21.804], [8.997, 8.083, 22.934], [0.258, 5.646, 21.326], [0.252, 6.424, 19.379], [9.001, 2.747, 20.714], [8.915, 2.494, 16.645], [9.007, 4.656, 21.831], [3.338, 5.068, 18.097], [5.494, 8.029, 19.165], [7.248, 6.838, 23.062], [3.703, 3.89, 19.928], [7.18, 1.183, 20.504], [5.495, 1.69, 22.508], [2.026, 1.641, 18.815], [0.239, 3.734, 20.291], [5.676, 7.007, 17.463], [3.992, 1.294, 16.457], [7.241, 8.958, 19.638], [3.738, 0.355, 22.341], [7.239, 0.354, 22.352], [5.495, 8.091, 22.927], [5.522, 9.875, 18.052], [2.021, 9.742, 17.707], [3.568, 7.778, 15.07], [4.487, 4.306, 16.776], [3.75, 9.277, 23.644], [8.447, 2.654, 14.634], [8.998, 1.686, 22.524], [0.272, 0.488, 18.448], [3.04, 1.361, 14.663], [3.722, 0.459, 18.485], [3.758, 5.649, 21.324], [7.306, 6.312, 19.381], [1.997, 1.69, 22.506], [8.97, 9.862, 18.109], [1.986, 7.184, 21.127], [7.278, 5.835, 17.309], [3.809, 1.262, 20.522], [9.012, 6.971, 17.5], [3.711, 9.125, 19.558], [1.94, 2.668, 20.624], [5.508, 4.663, 21.821], [8.977, 1.958, 18.726], [0.237, 0.352, 22.351], [5.488, 7.183, 21.122], [3.747, 6.836, 23.065], [7.443, 6.058, 15.296], [0.243, 9.272, 23.652], [2.167, 6.884, 17.559], [7.261, 0.347, 18.604], [7.237, 9.276, 23.653], [10.46, 1.29, 16.665], [2.007, 4.66, 21.823], [0.248, 6.832, 23.071], [7.242, 3.704, 20.33], [7.263, 5.647, 21.324], [5.401, 1.946, 18.684], [7.226, 1.251, 16.729], [3.797, 6.502, 19.463], [5.497, 9.756, 21.792], [5.637, 2.663, 16.719], [0.32, 9.056, 19.523], [0.323, 5.729, 17.412], [9.03, 8.043, 19.223], [5.508, 2.729, 20.684], [1.994, 8.086, 22.933], [1.619, 4.291, 17.831], [9.548, 4.453, 16.529], [0.209, 1.205, 20.514], [9.0, 7.18, 21.126], [8.991, 9.75, 21.807], [2.036, 8.062, 19.236], [9.529, 7.727, 10.841], [4.406, 5.402, 13.76], [1.903, 8.393, 15.616], [7.483, 4.234, 12.792], [9.499, 7.64, 13.495], [0.158, 1.695, 12.229], [9.299, 5.618, 14.443], [7.167, 3.843, 17.325], [6.411, 9.054, 15.1]]}, "run_times": ["melt and quench of 2 cells with the learned potential PET-MAD, 64 runs (153 atoms): 3,071 to 5,132 s each on 4 vCPUs (AMD EPYC, Intel Xeon).", "r²SCAN relaxation, 125 runs (153 atoms): 310 to 4,930 s each on 16 vCPUs (AMD EPYC, Intel Xeon).", "HSE06 single point, 4 runs (153 atoms): 398 to 984 s each on 16 vCPUs (AMD EPYC, Intel Xeon).", "r²SCAN relaxation, with no result as it passed its time limit: 21,604 s on 16 vCPUs (AMD EPYC)."]}